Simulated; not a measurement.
{"formula": "BiSiSe3", "space_group": "R-3", "property": "point defect", "of": {"defect": "P on Se's site"}, "method": {"name": "HSE06 supercell at one k-point, with the atoms held where r²SCAN+rVV10 left them after a search in PBEsol, and corrected for its size", "program": "VASP 6.6.1, with our DFT code for the band gap and the permittivities, and pydefect 0.10.1 for the correction"}, "notes": ["Charges from +3 to −1 were calculated, in a supercell of 50 atoms whose images lie 10.4 Å apart. There, at one mean-value k-point, away from Γ, VASP relaxed 16 defect structures with PBEsol, and then, with r²SCAN+rVV10, the best at each charge that the defect held. A relaxation stops, often at its first step in the second functional, once it is predicted to gain under 4 meV more in the first or 8 meV in the second, and that gain is counted. One that runs out of steps may have up to 50 meV left. The size correction (after Kumagai and Oba) uses a static permittivity of 7 to 29 by axis.", "Only the nearest neighbours are listed, so longer bonds may be left out.", "A shallow level's depth isn't the hybrid's own, since the model takes its mass and permittivity from the study in r²SCAN.", "The remaining notes are on the crystal's structure and ground state.", "The ground state's two gaps alone don't show whether spin–orbit coupling has inverted the bands.", "Without spin–orbit coupling, the gap in r²SCAN+rVV10 of a compound of Pb, Bi or Po can be far wider than the real one, as it is in PbTe and Bi₂Te₃.", "With spin–orbit coupling a gap in r²SCAN+rVV10 is usually too narrow, unless the bands are inverted, so it needn't be nearer the real one than the gap without."], "structure": {"cell": {"a": 6.797, "c": 20.546}, "sites": [["Bi", "6c", 0, 0, 0.1671], ["Si", "6c", 0, 0, 0.4442], ["Se", "18f", 0.0018, 0.3207, 0.5908]], "relaxed_in": "r²SCAN+rVV10", "starting_structure": "a guess, made by putting other elements into another crystal's structure, and relaxing or resizing it with learned potentials"}, "values": {"host_band_gap_eV": 1.3, "stable_charges": [0, -1], "transition_levels": [{"charges": "0/-1", "above_valence_band_eV": 0.02, "below_conduction_band_eV": 1.28, "kind": "shallow acceptor"}]}, "ground_state": {"method": "r²SCAN+rVV10", "program": "our DFT code", "energy_above_hull_meV_per_atom": 0, "magnetic_order": "none"}, "notes_on_the_results": {"notes": ["VASP then ran HSE06 on two of the defect's structures and on the perfect cell, with the atoms held. Those are the states that were stable in r²SCAN or might become so, and the hybrid hasn't tested any other charge. The valence-band top is the perfect cell's highest level, moved by r²SCAN's step from its k-point to the true top, and the gap of 1.3 eV is HSE06's by our DFT code. These values leave out spin–orbit coupling, which narrows the ground state's gap by 0.52 eV.", "As the Fermi level rises through the gap, the defect's charge goes from 0 to −1. (0/−1) is shallow: no deeper state of its hole was found, and a hydrogen-like model with a calculated band mass of 0.54 free-electron masses binds it by roughly 0.022 eV. No positive state was found to be stable in the gap.", "Counting from the valence-band top, the study from r²SCAN+rVV10's energies, in the same gap, has (0/−1) shallow, about 0.022 eV from the valence-band top by a hydrogen-like model.", "At a charge of −1, it has 1 Si at 2.22 Å, where Se had 1 Si at 2.29 Å."], "on_the_method": {"known_error": "Only two deep acceptors' levels were checked, which were 0.06 and 0.13 eV deeper than measured."}}, "run_times": {"this_property": ["Our DFT code, r²SCAN single point, 2 runs (10 atoms): 10 s (50 k-points) and 22 s (196 k-points) on 4 vCPUs (Intel Xeon).", "Our DFT code, r²SCAN single point with band energies, 2 runs (10 atoms, 50 k-points): 9 s (bands at 3 k-points) and 19 s (bands at 36 k-points) on 4 vCPUs.", "Our DFT code, HSE06 single point with band energies (10 atoms, 4×4×4 k-mesh, bands at 1 k-point): 2.0 min on 16 vCPUs (Intel Xeon).", "Our DFT code, r²SCAN single point with band energies (10 atoms, 81 k-points, bands at 4 k-points): 10 s on 4 vCPUs (Intel Xeon).", "Our DFT code, r²SCAN DFPT Γ-point phonons, permittivity and Born charges with their ground state (10 atoms, 98 k-points, further k-points of its own for the field's response): 97 s on 16 vCPUs (Intel Xeon).", "pydefect, finite-size charge corrections, 19 runs: 2 to 4 s each on 4 vCPUs, summing to 51 s.", "Its runs, timed or not, include those on the perfect crystal, and the semilocal search for the defect's structures."]}}